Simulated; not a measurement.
{"formula": "La2IrZnIn", "space_group": "P2_1/m", "property": "Mössbauer parameters", "of": {"nucleus": "193Ir"}, "method": {"name": "r²SCAN", "program": "dft", "known_error": "These runs use's own PAW data, which differ from the ground state's."}, "notes": ["Spin–orbit coupling is left out, which can move the gradients at and beside Ir and In. In our tests it moved some heavy elements' by next to nothing, and Bi's in Bi₂Se₃ by over half.", "Where the asymmetry is near 1, the signs and Vzz's axis say little."], "structure": {"cell": {"a": 7.384, "b": 4.54, "c": 8.058, "beta": 107.46}, "sites": [["La", "2e", 0.1363, 0.25, 0.3363], ["La", "2e", 0.2772, 0.25, 0.9488], ["Ir", "2e", 0.8753, 0.25, 0.9089], ["Zn", "2e", 0.5541, 0.25, 0.6763], ["In", "2e", 0.6604, 0.25, 0.351]], "relaxed_in": "r²SCAN", "starting_structure": "a calculated one from the Alexandria database"}, "values": {"sites": {"Ir": {"isomer_shift_mm_per_s": 2.02, "quadrupole_splitting_mm_per_s": 4.76, "Vzz_1e21_V_per_m2": 27.7, "asymmetry": 0.85, "Vzz_axis": "at 84° to its shortest bond (to Zn)"}}}, "ground_state": {"method": "r²SCAN", "program": "dft", "energy_above_hull_meV_per_atom": 47, "magnetic_order": "none"}, "notes_on_the_results": {"notes": ["The parameters are for atoms at rest. Velocities are for the γ ray of 73 keV. The splitting has the sign of eQVzz, for the ground level's tabulated quadrupole moment Q of +751 mb (Stone, IAEA, INDC(NDS)-0833, 2021).", "By Löwdin's projections in the DFT code, Ir's d orbitals hold 8.14 electrons, and dxy + dx²−y² − (dxz + dyz)/2 − dz² is −0.04, with z along the axis of Vzz. These counts move charge from anions to cations, so they compare only between sites with like neighbours, and to about 0.03 electron. A positive imbalance makes Vzz more positive, but uneven p orbitals, which aren't counted, often outweigh it.", "The isomer shift is against Ir metal, from the density at the nucleus by a straight line that is fitted to the measured shifts of 7 sites. So few sites make the known error itself unsure, and five of them are complex ions, which we calculated in salts of our own choice."]}, "run_times": {"this_property": ["r²SCAN single point with electric field gradients (10 atoms, 1,540 k-points): 87 s on 16 vCPUs (Intel Xeon).", "r²SCAN single point with electric field gradients on a coarser k-mesh as a check (10 atoms, 756 k-points): 1.7 min on 4 vCPUs (Intel Xeon).", "r²SCAN single point (10 atoms, 336 k-points): 25 s on 16 vCPUs (AMD EPYC).", "Together these used 37 vCPU-minutes."]}}